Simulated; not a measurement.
{"formula": "C13H8Br2O", "space_group": "Ccc2", "property": "band gap", "method": {"name": "HSE06, without phonons or spin–orbit coupling, but for the values that name the coupling", "program": "dft", "known_error": ""}, "notes": ["Coordinates of k are in the reciprocal axes of the conventional cell."], "structure": {"cell": {"a": 7.034, "b": 26.557, "c": 5.964}, "sites": [["C", "4c", 0.25, 0.25, 0], ["C", "8d", 0.1663, 0.1486, 0.4367], ["C", "8d", 0.1762, 0.1956, 0.3367], ["C", "8d", 0.1778, 0.3413, 0.0099], ["C", "8d", 0.1859, 0.3885, 0.1079], ["C", "8d", 0.2354, 0.1071, 0.3213], ["C", "8d", 0.2464, 0.2987, 0.1226], ["H", "8d", 0.1049, 0.1444, 0.602], ["H", "8d", 0.1184, 0.3367, 0.8434], ["H", "8d", 0.1199, 0.2276, 0.4266], ["H", "8d", 0.1324, 0.4214, 0.0206], ["O", "4c", 0.25, 0.25, 0.7941], ["Br", "8d", 0.2213, 0.0433, 0.4631]], "relaxed_in": "r²SCAN+rVV10", "starting_structure": "a measured one from the Crystallography Open Database"}, "values": {"band_gap_eV": 3.79, "gap_type": "indirect", "valence_top_at": "Γ", "conduction_bottom_at": "zone-boundary point k = (0, 1, 0)", "least_direct_gap_eV": 3.84, "least_direct_gap_at": "zone-boundary point k = (0, 1, 0)", "band_gap_with_spin_orbit_eV": 3.78}, "ground_state": {"method": "r²SCAN+rVV10", "program": "dft", "energy_above_hull_meV_per_atom": 218, "band_gap_eV": 2.99, "magnetic_order": "none"}, "notes_on_the_results": {"notes": ["At their nearest, the two edges' k-points lie 0.24 Å⁻¹ apart.", "The gap with spin–orbit coupling is HSE06's, less the 0.01 eV that the coupling takes from the gap in r²SCAN on this structure."]}, "run_times": {"this_property": ["HSE06 single point with band energies (48 atoms, 20 k-points, bands at 5 k-points): 33 s on 32 vCPUs (AMD EPYC).", "r²SCAN single point (48 atoms, 24 k-points): 22 s on 4 vCPUs (AMD EPYC).", "r²SCAN single point (48 atoms, 80 k-points): 19 s on 16 vCPUs (AMD EPYC).", "r²SCAN single point with band energies, 2 runs (48 atoms, 24 k-points): 11 s (bands at 8 k-points) and 15 s (bands at 28 k-points) on 16 vCPUs (AMD EPYC).", "r²SCAN+SOC single point with band energies (48 atoms, 24 k-points, with a search for the band edges over many further k-points): 98 s on 16 vCPUs (AMD EPYC).", "Together these used 57 vCPU-minutes.", "Of these, the runs added for a study of the band edges with spin–orbit coupling (methods run: r²SCAN, r²SCAN+SOC) used 40 vCPU-minutes.", "A calculation may also rest on runs that weren't added for it."]}}